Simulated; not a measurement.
{"formula": "LuMn6Sn6", "space_group": "P6/mmm", "property": "electric field gradients and quadrupole couplings", "method": {"name": "r²SCAN", "program": "dft", "known_error": "In our tests on 74 crystals, none a known magnet or with a U, 83 quadrupole couplings lay typically 10% from the measured ones, but small ones can be far off, and in four salts with nearly degenerate d orbitals Fe's Mössbauer splittings were mostly 1.6 to 3 times too large."}, "notes": ["The gradients are for atoms at rest. Vzz is the tensor's principal value of largest size. A coupling is the size of eQVzz/h, for the isotope's tabulated quadrupole moment Q (Stone, IAEA, INDC(NDS)-0833, 2021). A site's number counts its element's sites in the structure's order.", "Spin–orbit coupling is left out, which can move the gradients at and beside Lu and Sn. In our tests it moved some heavy elements' by next to nothing, and Bi's in Bi₂Se₃ by over half.", "The remaining notes are on the crystal's structure and ground state.", "r²SCAN puts grey tin, the reference for Sn, about 0.1 eV per atom too far below white tin, the metal (against the real difference in Mehl et al., arXiv:2010.07168). So a metal's formation energy can be about 0.1 eV too high for each Sn atom, as our fit to measured intermetallics also finds, with a wide scatter. That changes its energy above the hull only where elemental Sn is a competing phase.", "r²SCAN can give a metal moments that are too large, or that the real one lacks, and can choose the wrong order.", "r²SCAN's large moments on Mn made several metals' volumes over 5% too large in our tests."], "caution": "Some of these results are doubtful; see the notes after them.", "values": {"sites": {"Lu": {"Vzz_1e21_V_per_m2": 1.9, "asymmetry": 0.94, "isotope": "175Lu", "quadrupole_coupling_size_MHz": 160, "highest_NQR_line_MHz": 31.0}, "Mn": {"Vzz_1e21_V_per_m2": -4.07, "asymmetry": 0.58, "isotope": "55Mn", "quadrupole_coupling_size_MHz": 32.5, "highest_NQR_line_MHz": 9.21}, "Sn1": {"Vzz_1e21_V_per_m2": -12.8, "asymmetry": 0.02}, "Sn2": {"Vzz_1e21_V_per_m2": -19.5, "asymmetry": 0.1}, "Sn3": {"Vzz_1e21_V_per_m2": -2.07, "asymmetry": 0.85}}}, "structure": {"cell": {"a": 5.612, "c": 9.073}, "sites": [["Lu", "1a", 0, 0, 0], ["Mn", "6i", 0.5, 0, 0.2467], ["Sn", "2c", "1/3", "2/3", 0], ["Sn", "2d", "1/3", "2/3", 0.5], ["Sn", "2e", 0, 0, 0.3365]], "relaxed_in": "r²SCAN", "starting_structure": "a calculated one from the Materials Project"}, "ground_state": {"method": "r²SCAN", "program": "dft", "energy_above_hull_meV_per_atom": 1, "magnetic_order": "antiferromagnetic"}, "notes_on_the_results": {"notes": ["By Löwdin's projections, Mn's d orbitals hold 5.73 electrons, and dxy + dx²−y² − (dxz + dyz)/2 − dz² is −0.13, with z along the axis of Vzz. These counts move charge from anions to cations, so they compare only between sites with like neighbours, and to about 0.03 electron. A positive imbalance makes Vzz more positive, but uneven p orbitals, which aren't counted, often outweigh it.", "At Lu, Sn1, Sn2 and Sn3, a coarser mesh of k-points may change the gradient by up to a quarter, or by 0.04 × 10²¹ V/m² where it is small.", "The gradients are those of the magnetic state, whose order, uneven filling of the orbitals or slight distortion can give a site a gradient or an asymmetry that the structure's symmetry forbids. Where it makes a site's atoms differ, the largest is given. Vzz runs from −4.07 to −2.87 at Mn. An NQR line leaves out the hyperfine field of that order, which would split it.", "Where the asymmetry is near 1, Vzz's sign and axis say little.", "The remaining notes are on the crystal's structure and ground state.", "In its magnetic order, a distortion strains the crystal by up to 0.6% and shifts atoms by up to 0.03 Å, which is averaged out in the structure that is given."]}, "run_times": {"this_property": ["r²SCAN single point with electric field gradients, 2 runs (26 atoms, spin-polarised): 1.9 min (120 k-points) and 3.5 min (243 k-points) on 16 vCPUs (AMD EPYC).", "r²SCAN single point (26 atoms, 300 k-points, spin-polarised): 9.7 min on 16 vCPUs (AMD EPYC).", "Together these used 4.0 vCPU-hours."]}}